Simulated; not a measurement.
{"formula": "CaYCuTe2S", "space_group": "Cmcm", "property": "refractive index and optical absorption", "method": {"name": "r²SCAN by independent particles, moved to HSE06's gap, without excitons, local fields, phonons or spin–orbit coupling", "program": "dft", "known_error": "In our tests on 54 crystals with direct gaps over 1.2 eV, it missed the refractive index measured below the gap by 3% on average, while Abbe numbers were about a quarter too high, and absorption near the edge was often only half the measured."}, "notes": ["If p, d or f levels of Te form a band edge, spin–orbit coupling mixes them, which can brighten a weak or forbidden transition, though not one that parity forbids, and can shrink the spread between polarisations.", "The onsets share the error of HSE06's gap. In our tests on 80 compounds of Cu or Ag, HSE06 missed the measured gap by 0.35 eV on average, and was usually too narrow.", "The remaining notes are on the crystal's structure and ground state.", "r²SCAN puts Cu's and Ag's filled d levels too high, so such a compound's gap is typically 0.6 to 1.1 eV too narrow, and can close.", "With spin–orbit coupling a gap in r²SCAN is usually too narrow, so it needn't be nearer the real one than the gap without."], "caution": "Some of these results are doubtful; see the notes after them.", "values": {"refractive_index_at_long_wavelengths": 2.88, "electronic_permittivity": 8.31, "refractive_index_at_589_nm": 3.36, "refractive_index_at_589_nm_by_polarisation": {"along a": 3.41, "along b": 3.47, "along c": 3.19}, "birefringence_at_long_wavelengths": 0.098, "birefringence_at_589_nm": 0.28, "abbe_number": null, "onset_of_direct_absorption_at_1_per_μm_eV": 1.8, "onset_above_band_gap_eV": 0.63, "onset_of_direct_absorption_at_10_per_μm_eV": 2.88, "direct_absorption_at_589_nm_per_μm": 3.6, "efficiency_of_an_ideal_solar_cell_0.5_μm_thick_by_direct_absorption_percent": 15.4}, "structure": {"cell": {"a": 4.145, "b": 13.995, "c": 10.439}, "sites": [["Ca", "4c", 0, 0.28, 0.25], ["Y", "4a", 0, 0, 0], ["Cu", "4c", 0, 0.518, 0.25], ["Te", "8f", 0, 0.3506, 0.5695], ["S", "4c", 0, 0.9287, 0.25]], "relaxed_in": "r²SCAN", "starting_structure": "a calculated one from the Open Quantum Materials Database"}, "ground_state": {"method": "r²SCAN", "program": "dft", "energy_above_hull_meV_per_atom": 67, "magnetic_order": "none"}, "notes_on_the_results": {"notes": ["Every transition is moved up by 0.42 eV, which makes the least direct gap 1.65 eV, as in HSE06. The band gap in HSE06 is 1.18 eV, and without phonons nothing is absorbed between the two.", "The transition across r²SCAN's least direct gap, at Γ, is weak: its Kane energy 2|p|²/m is 0.04 eV, as a mean over polarisations (0.00 along a, 0.00 along b and 0.12 along c). The first transition at that point whose mean Kane energy is 1 eV or more lies 0.29 eV higher.", "Some polarisation reaches 1 per μm at 1.76 eV, and at 2.14 eV all of them do, a spread of 0.38 eV. By axis, it is first reached at 1.76 eV along a, 1.93 eV along b and 2.14 eV along c.", "Up to 9 eV, the mean ε₂, smoothed by 0.1 eV, has a peak of 12 at 4.0 eV.", "Light of 589 nm lies above the direct gap, so the index there is the real part of a complex one, which we haven't tested and which can change fast with the wavelength. The mean index rises by 0.1478 from 656 to 486 nm, for an Abbe number of 16.0, which doesn't count, since the crystal absorbs at or near those wavelengths.", "Sunlight (AM1.5G) offers 41.2 mA/cm² above the band gap of 1.18 eV, of which a film 500 nm thick on a mirror, with no reflection at its front, absorbs 19.4 by direct transitions. With only the radiative loss of a perfect absorber with that gap, a film's efficiency would be 15.4%. With so indirect a gap a real film also absorbs with a phonon's help, as silicon does, and could be far more efficient.", "Spin–orbit coupling, which is left out, narrows the least direct gap by 0.19 eV, and may move the onsets by as much. The absorption at 589 nm could then be much stronger."]}, "run_times": {"this_property": ["HSE06 single point with band energies (12 atoms, 81 k-points, bands at 4 k-points): 44 s on 16 vCPUs (AMD EPYC).", "HSE06 single point (12 atoms, 81 k-points): 43 s on 16 vCPUs (AMD EPYC).", "r²SCAN single point with independent-particle optics (12 atoms, 120 k-points, 60-point k-mesh for the optics, 154 bands, k·p interpolation between the k-points): 1.8 min on 4 vCPUs (AMD EPYC).", "r²SCAN single point with independent-particle optics (12 atoms, 120 k-points, 1 k-point for the optics, 39 empty bands): 34 s on 4 vCPUs (AMD EPYC).", "Together these used 33 vCPU-minutes."]}}